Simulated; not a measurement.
{"formula": "Y6Ge3SeS2", "space_group": "C2/m", "property": "orbital make-up of the electronic states", "method": {"name": "r²SCAN, with Löwdin's projections of the states", "program": "our DFT code", "known_error": "In our tests on 61 crystals, our DFT code and VASP agreed within 0.05 eV on a centre and 1 point on a share nine times in ten, but another choice of orbitals often changes a share by 10 to 60% of itself, and typically moves a centre by 0.1 eV, or by 0.3 for an early metal's d and 0.7 for a metal's p."}, "notes": ["Our DFT code projects the states on free atoms' orbitals, made orthogonal by Löwdin's method, and our own script averages over energy, so counts and shares are approximate.", "A shell's centre is the mean energy of the middle 80% of its filled states, over all its element's atoms, and its marks are the means around their 10% and 90% points. Its count includes its share of the bonds, so a formally empty shell has one too.", "Energies are from the Fermi level, and states are counted down to −17 eV. A shell may have gaps between its marks, so its centre is a mean and needn't be a level. Weight in a distant band can pull a mark far out, and the centre too.", "Densities of states are of both spins, and are converged to about 5%, except beside narrow peaks and in dips. Those at the Fermi level are averaged over about 0.1 eV, so beside a steep edge they take in its tail.", "The rest of the states lies in shells that aren't named, such as most elements' outer s, or in no orbital, as between the atoms. Most metals' empty p shells aren't projected on, so their neighbours' counts and shares take in part of that weight.", "The d shell of Y is wide enough to take in part of the neighbours' states, so its weight in the filled states and at the Fermi level can be too high.", "These states are calculated without spin–orbit coupling, which would split Se 4p."], "structure": {"cell": {"a": 17.829, "b": 4.079, "c": 8.185, "beta": 103.49}, "sites": [["Y", "4i", 0.1659, 0, 0.0858], ["Y", "4i", 0.1703, 0, 0.5819], ["Y", "4i", 0.5005, 0, 0.2414], ["Ge", "2a", 0, 0, 0], ["Ge", "4i", 0.334, 0, 0.6677], ["Se", "2c", 0, 0, 0.5], ["S", "4i", 0.3327, 0, 0.1659]], "relaxed_in": "r²SCAN", "starting_structure": "a calculated one from the Alexandria database"}, "values": {"filled_shells": {"Y 4d": {"electrons_per_atom": 1.9, "centre_eV": null, "lower_mark_eV": null, "upper_mark_eV": -0.5}, "Ge 4s": {"electrons_per_atom": 1.4, "centre_eV": -7.85, "lower_mark_eV": -8.3, "upper_mark_eV": -6.8}, "Ge 4p": {"electrons_per_atom": 3.2, "centre_eV": -1.4, "lower_mark_eV": -2.7, "upper_mark_eV": -0.5}, "Se 4p": {"electrons_per_atom": 4.7, "centre_eV": -4.18, "lower_mark_eV": -5.1, "upper_mark_eV": -3.0}, "S 3p": {"electrons_per_atom": 4.8, "centre_eV": -4.36, "lower_mark_eV": -5.1, "upper_mark_eV": -3.3}}, "states_at_the_fermi_level_per_eV_per_atom": 0.16, "mean_states_per_eV_per_atom_in_ranges_from_the_fermi_level": {"−1.5 to 0 eV": 0.63, "−0.3 to 0 eV": 0.21, "0 to 0.3 eV": 0.14, "0 to 1.5 eV": 0.25}, "shares_at_the_fermi_level_percent": {"Y 4d": 56, "Ge 4p": 35, "S 3p": 4, "Se 4p": 2, "the rest": 2}, "states_at_the_fermi_level_per_eV_per_atom_of_its_element": {"Y 4d": 0.18, "Ge 4s": 0.001, "Ge 4p": 0.22, "Se 4p": 0.044, "S 3p": 0.039}}, "ground_state": {"method": "r²SCAN", "program": "our DFT code", "energy_above_hull_meV_per_atom": 34, "magnetic_order": "none"}, "notes_on_the_results": {"notes": ["Part of Y 4d lies far down, among the s bands, which pull its lower mark down to −8.3 eV, and can pull its centre too, which comes out at −2.69 eV, so neither is given as a value.", "Within 1.5 eV of the Fermi level the density of states, per eV and atom and averaged over about 0.1 eV, is highest (1.01) at −1.45 eV. It stays above half of that from −1.78 to −0.38 eV, which reaches beyond those 1.5 eV. Within 1.5 eV of the Fermi level it is lowest (0.13) at +0.20 eV."]}, "run_times": {"this_property": ["Our DFT code, r²SCAN single point with density of states (12 atoms, 405 k-points, 2,601-point k-mesh for the density of states): 1.9 min on 16 vCPUs (AMD EPYC)."]}}